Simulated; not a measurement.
{"defect": "a vacancy of O", "passivant": "2 F", "place": "1.1 Å into the amorphous Al₂O₃ from interface 1, SnO(001) under amorphous Al₂O₃", "stack": "amorphous Al₂O₃ on SnO(001)", "series": ["the passivants of one O vacancy (at O179, a vacancy of O) in a stack of amorphous Al₂O₃ on SnO(001), by the passivant"], "model": "The clean cell has 221 atoms and is 10.7 × 10.7 Å in the plane. It repeats 15 Å of SnO and 13 Å of amorphous Al₂O₃, with no vacuum. The periodic stack has 15 Å of SnO(001), at its own lattice, and 13 Å of amorphous Al₂O₃, with two abrupt interfaces and no hydrogen. The glass was melted and quenched between the crystal's faces, with springs to keep the crystal whole, on the learned potential NEP89, and then annealed on the learned potential PET-MAD, while a restraint kept the layers from polarising along the normal. This one was chosen from 8 that r²SCAN+rVV10 relaxed, by their energies, gaps, built-in fields and odd coordinations. r²SCAN+rVV10 aged it by keeping whichever of 350 local disturbances lowered it, and relaxed its atoms and its period. Every Sn keeps its four O neighbours, and the outer ones' lone pairs face the glass. Three of those bond to Al, at 2.65 to 2.96 Å, and no other bond crosses. The disorder of so small a cell leaves a built-in field of about 0.2 V/nm in the SnO, in r²SCAN+rVV10. It is one model of many possible local structures.", "method": "Plane-wave PAW DFT in our DFT code, with waves that fade out about a cutoff of 510 eV and end at 561, the one k-point (¼, ¼, ¼) and 0.01 eV of Gaussian smearing. The meta-GGA r²SCAN and the screened hybrid HSE06 each relaxed all the atoms, at a fixed lattice. In this stack r²SCAN has rVV10 and HSE06 has D3(BJ), and the others have no dispersion. The learned potential PET-MAD, which knows no charge, relaxed 48 starts of the bare defect and 104 with the passivant, and proposed their forms. Rough neutral single points, and then the relaxed states' orbitals, suggested which charges could be stable with the Fermi level between about -1.6 and 2.4 eV on HSE06's scale below. No charge past ±4 was tried, nor past ±2 in a cell that differs from the clean one only by an O atom or an added H. r²SCAN relaxed the likeliest forms, and any that were built by rule, with the charge +2, +1 or 0 when bare and 0 with the passivant. In each charge that the bare defect or the passivated one held, it also relaxed any new form among the lowest two that another learned potential found from those forms and 32 or more distortions. For the bare and the passivated defect that search had two rounds, whose starts and forms are counted together, repeats included. The second had more and other distortions, and handed up to twice as many forms to r²SCAN. HSE06 relaxed the lowest of them, and further starts. Each charge's lowest state was then solved again with a free spin and a search for lower electronic states. A charge counts only if it stays at the defect, and its periodic images are removed by this study's own solution of Komsa and Pasquarello's model for layered dielectrics. The single points are only of the charges that HSE06 holds. So small a cell can't show a shallow level. A layer's band edges are calculated apart, in the same functional on a k-mesh, and lined up by the potential at its inner atoms. They are the bulk material's, and lack a thin layer's confinement, though a monolayer's are those of the lone sheet. A crystal's have r²SCAN's shift from spin–orbit coupling, which nothing else has, and a glass's lie in the tails of its bands. No energy has vibrations or temperature.", "known_errors": "Against 10 measured activation energies of H₂'s reaction with dangling bonds and of the H's loss, with zero-point terms, HSE06 was 0.35 eV off on average (16% of their size). That missed our marks, but beat predicting no change between like cases. The others' mean misses were: HISS 0.36 eV (17%), r²SCAN 0.39 eV (18%). At the Si and Ge of a channel, its barriers counted from H₂ in the gas were on average 0.33 eV too low (21%), and its energies to free an H atom 0.48 eV too high (18%). Some of the measured barriers count from H₂ dissolved in the oxide, which could move that first error by 0.1 eV (6%) either way. Those are all in Si, SiGe, SiC or SiO₂, and no other material's, passivant's or step's energy was checked. r²SCAN's anharmonic X–H stretches were on average 2.6% from 12 measured ones, some of them on free surfaces. That failed our check, as it did no better between like cases than predicting no change. Against 10 measured levels of dangling bonds at Si and SiC under SiO₂, HSE06 was 0.58 eV off on average (28% of the gap). That failed our check, as it did no better between like cases than predicting no change. On Si its +1/0 levels were on average 0.31 eV too low (28%), and its 0/−1 levels 0.13 eV too high (12%). On SiC those of a C adatom over a second-layer C, which may not be the measured centre, were 2.01 eV too high (62%). Against 46 measured levels of main-group defects in bulk crystals, placed in the middle of such stacks' channels, HSE06 gave a value for 43, and was 0.13 eV off on average (7% of the gap). That missed our marks, but beat predicting no change between like cases. Against 24 measured levels of transition metals placed likewise, HSE06 was 0.18 eV off on average (13% of the gap). That passed our check. Against 9 measured levels in insulators, which are less surely assigned, HSE06 gave a value for 7, and was 0.54 eV off on average (8% of the insulator's calculated gap), mostly too low. That missed our marks, but beat predicting no change between like cases. Against 36 measured valence offsets at insulators, HSE06 was 0.73 eV off on average (36% of their size), mostly too low. That missed our marks, but beat predicting no change between like cases. HSE06's isotropic hyperfine couplings were a median of 22% from 9 measured ones. That missed our marks, but beat predicting no change between like cases. A 4×4 k-mesh moved r²SCAN's formation energies of seven defects by up to 0.03 eV (about 1%) in a stack on Si that is 12 Å wide, and a Si vacancy's by 0.18 eV (about 5%) in one of 11 Å. The search for forms had one round unless the method says two, and it can miss a lower one, above all in a glass. After one round, a harder search put some charge over 0.1 eV lower in r²SCAN in 18 of 70 random defects, by 0.55 eV on average (19% of those formation energies) and up to 1.3. After two, a third round did so in 8 of 50 others, by 0.47 eV on average (23% of those formation energies) and up to 1.0. A state with fewer than two unpaired electrons had our DFT code's light search for lower electronic states, and its standard one lowered none of 180 such states. In 139 defects, VASP's r²SCAN levels on the same structures differed by 0.02 eV on average (0.8% of the first layer's HSE06 gap). In 73 cases drawn at random, a wider search from another seed found a passivated form over 0.1 eV lower in r²SCAN for 21, by up to 3.44 eV (74% of its binding energy). In 69 cases, VASP's r²SCAN binding energy on the same structures differed by 0.03 eV on average (0.5%).", "notes": ["The lone interstitial: In HSE06's charge −1 it brings the new bond Al126–F222.", "Bare: No vacancy was annealed. An ionic glass can close up around an ionised one, so charge +2 may reach lower forms, which would raise its levels. In two bulk cells of amorphous IGZO, anneals gained 0.5 to 0.9 eV, though much of that may have been the glass's own ageing.", "Bare: The defect may have further levels in its own layer's wider gap, since a charge whose orbital lies in the bands of SnO can't be kept on it here.", "Bare: At a level outside the gap of SnO, one of the two charges would in time give its carrier to those bands. It stays at the defect here, since this thin cell's gap is wider or its own atoms hold it.", "With the passivant: No other charge was run, as no form had an orbital at the defect that could take one in that range. This cell can't show a shallow level.", "With the passivant: The defect may have further levels in its own layer's wider gap, since a charge whose orbital lies in the bands of SnO can't be kept on it here."], "conventions": "Edges, levels and orbitals count from each functional's own valence edge of SnO, where that layer comes nearest to the bare defect, though a lone interstitial inside that layer counts from the edge at its own place. A built-in field makes that edge vary with depth, which moves any energy that changes the charge. A binding energy is what it takes to remove the passivant, and a reaction energy is negative where passivation gives energy off. An energy at an edge or at mid-gap has the Fermi level there in SnO, and each defect in its lowest held charge. Atoms keep their numbers in the clean stack, added ones follow those, and z runs across the layers. Each near atom is at its periodic image nearest the defect, so a bond may cross the cell's edge. An IAO charge is an atom's charge in our DFT code's intrinsic atomic orbitals.", "band_edges_eV": {"HSE06": {"SnO": {"valence": 0.0, "conduction": 0.24}, "amorphous Al₂O₃": {"valence": -2.99, "conduction": 2.45}}, "HISS": {"SnO": {"valence": 0.0, "conduction": 0.4}, "amorphous Al₂O₃": {"valence": -3.59, "conduction": 2.92}}, "TASK": {"SnO": {"valence": 0.0, "conduction": 0.43}, "amorphous Al₂O₃": {"valence": -2.57, "conduction": 3.54}}, "r²SCAN": {"SnO": {"valence": 0.0, "conduction": -0.01}, "amorphous Al₂O₃": {"valence": -2.33, "conduction": 1.97}}, "G₀W₀ from HSE06, in the bulk crystal, on HSE06's scale, with no like correction to the defect's levels": {"known_error": "G₀W₀'s edges aren't shown to be better than the hybrids'. It has no vertex terms or vibrations, its gap of Si is 1.41 eV, or 26% over the 1.12 measured at room temperature, and a start from r²SCAN made seven crystals' gaps 6 to 15% narrower.", "SnO": {"valence": -0.73, "conduction": 0.07}}}, "binding_energy_eV": {"against 2 free F atoms": {"with both in charge 0": {"HSE06": 12.36, "HISS": 12.45, "r²SCAN": 12.99}, "at the valence edge": {"HSE06": 12.36, "HISS": 12.45, "r²SCAN": 12.99}, "at mid-gap": {"HSE06": 12.36, "HISS": 12.45, "r²SCAN": 12.99}, "at the conduction edge": {"HSE06": 12.36, "HISS": 12.45, "r²SCAN": 12.99}}, "against 2 separate atoms of interstitial F, as found at one place 5.2 Å into the amorphous Al₂O₃": {"at the valence edge, where HSE06 gives that the charge −1": {"HSE06": 5.49, "r²SCAN": 5.18}, "at mid-gap, where HSE06 gives that the charge −1": {"HSE06": 5.25, "r²SCAN": 5.18}, "at the conduction edge, where HSE06 gives that the charge −1": {"HSE06": 5.0, "r²SCAN": 5.18}}}, "reaction_energy_at_mid-gap_eV": {"exchanging atoms with F₂ molecules": {"HSE06": -10.81, "HISS": -11.15, "r²SCAN": -11.27}, "from 2 HF, giving off H₂": {"HSE06": -5.0, "HISS": -5.07, "r²SCAN": -5.64}}, "effect on the gap of SnO": {"bare, it is neutral across the gap; with the passivant, it is neutral across the gap": ["HSE06", "HISS"]}, "lowest_held_charges_as_the_Fermi_level_rises_through_that_gap": {"bare": {"HSE06": ["0"], "HISS": ["0"], "TASK": ["0"], "r²SCAN": ["0"]}, "passivated": {"HSE06": ["0"], "HISS": ["0"], "r²SCAN": ["0"]}}, "charge_transition_levels_eV": {"bare": {"+1/0": {"HSE06": -0.71, "HISS": -0.6, "TASK": -0.54, "r²SCAN": -0.69}}, "passivated": "No deep level was found."}, "agreement_of_the_functionals": {"spread_of_the_binding_energy_at_mid-gap": "0.63 eV, or 5% of HSE06's binding energy", "all_give_the_reaction_with_the_elements_one_sign": true, "all_give_one_effect_on_the_gap": true}, "bare_at_mid-gap_in_HSE06": [{"charge": "0", "net_spin_moment_mu_B": 0, "atoms": [{"atom": "Al136", "bonds_angstrom": {"O199": 1.771, "O178": 1.835, "O215": 1.894, "Al131": 2.576}, "bond_angles_degrees": [84.8, 97.4, 97.6, 98.2, 123.9, 144.8], "iao_charge": 0.89, "iao_charge_in_the_clean_stack": 1.35}, {"atom": "Al131", "bonds_angstrom": {"O209": 1.818, "O189": 1.885, "O216": 1.902, "Al136": 2.576}, "bond_angles_degrees": [84.9, 84.9, 102.7, 104.3, 124.1, 131.5], "iao_charge": 0.94, "iao_charge_in_the_clean_stack": 1.35}, {"atom": "Al99", "bonds_angstrom": {"O184": 1.73, "O189": 1.779, "O203": 1.78, "O209": 1.814}, "bond_angles_degrees": [88.2, 89.4, 106.3, 112.2, 128.1, 132.3], "iao_charge": 1.38, "iao_charge_in_the_clean_stack": 1.35}, {"atom": "O151", "bonds_angstrom": {"Al103": 1.722, "Al142": 1.803, "Al110": 1.817}, "bond_angles_degrees": [93.1, 121.4, 132.2], "iao_charge": -0.92, "iao_charge_in_the_clean_stack": -0.9}, {"atom": "Al110", "bonds_angstrom": {"O186": 1.777, "O192": 1.785, "O198": 1.804, "O151": 1.817}, "bond_angles_degrees": [86.5, 91.6, 110.7, 114.2, 120.3, 128.5], "iao_charge": 1.39, "iao_charge_in_the_clean_stack": 1.35}, {"atom": "O152", "bonds_angstrom": {"Al145": 1.765, "Al120": 1.83, "Al122": 1.84}, "bond_angles_degrees": [97.7, 98.0, 149.7], "iao_charge": -0.92, "iao_charge_in_the_clean_stack": -0.87}, {"atom": "O213", "bonds_angstrom": {"Al108": 1.653, "Al104": 1.691}, "bond_angles_degrees": [157.3], "iao_charge": -0.96, "iao_charge_in_the_clean_stack": -0.92}, {"atom": "Al119", "bonds_angstrom": {"O200": 1.723, "O188": 1.788, "O177": 1.804, "O181": 1.812}, "bond_angles_degrees": [89.4, 100.7, 106.3, 111.0, 115.4, 126.9], "iao_charge": 1.35, "iao_charge_in_the_clean_stack": 1.34}], "distances_across_the_defect_angstrom": {"Al136–Al131": 2.58}, "new_bonds_angstrom": {"Al110–O151": 1.82, "Al131–Al136": 2.58}, "broken_bonds_angstrom": {"Al99–O151": 3.38, "Al110–O152": 2.88, "Al110–O213": 3.29, "Al119–O160": 2.59}, "largest_move_of_a_host_atom_angstrom": {"within 5 Å": 0.48, "beyond": 0.97}, "localised_orbitals": [{"eV": -1.54, "spin": "both", "filling": 1.0, "share_on_the_near_atoms": 0.64, "largest_shares": {"Al136": 0.2, "Al131": 0.2, "Sn48": 0.06, "O160": 0.04}}], "included_correction_for_periodic_images_eV": 0.0}], "passivated_in_HSE06": [{"charge": "0", "net_spin_moment_mu_B": 0, "atoms": [{"atom": "F222", "bonds_angstrom": {"Al131": 1.673}, "iao_charge": -0.58}, {"atom": "F223", "bonds_angstrom": {"Al131": 1.787, "Al136": 1.823}, "bond_angles_degrees": [122.2], "iao_charge": -0.5}, {"atom": "Al136", "bonds_angstrom": {"O178": 1.804, "F223": 1.823, "O199": 1.853, "O189": 1.901, "O160": 1.998, "O215": 2.166}, "iao_charge": 1.34, "iao_charge_in_the_clean_stack": 1.35}, {"atom": "Al131", "bonds_angstrom": {"F222": 1.673, "O209": 1.718, "F223": 1.787, "O216": 1.809}, "bond_angles_degrees": [98.9, 104.9, 105.2, 112.7, 115.0, 117.9], "iao_charge": 1.46, "iao_charge_in_the_clean_stack": 1.35}, {"atom": "Al110", "bonds_angstrom": {"O186": 1.749, "O192": 1.777, "O198": 1.815, "O152": 1.848}, "bond_angles_degrees": [86.0, 108.2, 113.2, 114.4, 114.8, 116.5], "iao_charge": 1.38, "iao_charge_in_the_clean_stack": 1.35}, {"atom": "O213", "bonds_angstrom": {"Al108": 1.669, "Al104": 1.713}, "bond_angles_degrees": [149.6], "iao_charge": -0.95, "iao_charge_in_the_clean_stack": -0.92}, {"atom": "Al119", "bonds_angstrom": {"O200": 1.719, "O181": 1.793, "O177": 1.804, "O188": 1.818}, "bond_angles_degrees": [90.1, 105.9, 108.4, 108.5, 110.9, 129.4], "iao_charge": 1.36, "iao_charge_in_the_clean_stack": 1.34}, {"atom": "O160", "bonds_angstrom": {"Al121": 1.758, "Al112": 1.806, "Al136": 1.998}, "bond_angles_degrees": [97.4, 115.4, 128.4], "iao_charge": -0.9, "iao_charge_in_the_clean_stack": -0.91}], "distances_across_the_defect_angstrom": {"Al136–Al131": 3.16}, "new_bonds_angstrom": {"Al131–F222": 1.67, "Al131–F223": 1.79, "Al136–O160": 2.0, "Al136–O189": 1.9, "Al136–F223": 1.82}, "broken_bonds_angstrom": {"Al110–O213": 2.66, "Al119–O160": 2.93, "Al131–O189": 2.73}, "largest_move_of_a_host_atom_angstrom": {"within 5 Å": 0.8, "beyond": 0.39}, "included_correction_for_periodic_images_eV": -0.03, "near_atoms_angstrom": {"F223": [-0.5, -0.62, 0.27], "Al131": [0.5, 0.73, 0.9], "F222": [1.18, 1.24, -0.54], "O216": [1.84, -0.07, 1.81], "O209": [-0.44, 1.91, 1.72], "Al136": [-1.54, -1.65, 1.36], "O189": [-1.39, -0.24, 2.63], "Sn48": [-1.84, 0.73, -2.48], "O160": [0.08, -2.42, 2.23], "Sn46": [1.0, -1.99, -2.48], "Al121": [1.55, -1.6, 2.72], "O199": [-2.04, -3.05, 0.26], "O215": [-3.53, -1.14, 0.67], "Al99": [-0.96, 1.33, 3.51], "Al145": [3.55, 0.7, 2.02], "O87": [-0.54, 2.1, -3.6], "Sn44": [0.86, 3.46, -2.46], "Sn45": [3.54, 0.66, -2.44], "O178": [-2.33, -2.52, 2.73], "O156": [2.86, 2.41, 2.49], "O83": [2.15, 2.05, -3.54], "O188": [2.73, -2.92, 2.55], "Al112": [-0.77, -3.34, 3.53], "O186": [-4.07, -0.11, 3.22], "O152": [3.77, 0.58, 3.83], "Al119": [1.99, -4.55, 2.9], "O200": [2.04, 5.17, 1.52], "Al104": [-4.84, 2.81, 1.63], "O177": [0.66, -4.32, 4.1], "O213": [-5.12, 2.77, 3.32], "Al110": [-5.23, 0.36, 4.45], "O181": [3.28, 5.21, 3.67], "O198": [4.89, -1.15, 5.25], "O192": [-4.64, 1.58, 5.6], "Al108": [-4.69, 3.22, 4.87]}}], "higher_forms_with_the_passivant": {"charge 0": {"r²SCAN": [{"eV_higher": 0.58, "net_spin_moment_mu_B": 0, "new_bonds_angstrom": {"Al131–O156": 1.88, "Al131–F223": 1.67, "Al136–O160": 2.0, "Al136–O189": 1.93, "Al136–F222": 1.71, "Al139–O213": 2.22}, "broken_bonds_angstrom": {"Al110–O213": 3.18, "Al119–O160": 2.96, "Al131–O189": 3.47}}, {"eV_higher": 1.12, "net_spin_moment_mu_B": 0, "new_bonds_angstrom": {"Al131–F222": 1.67, "Al131–F223": 1.75, "Al134–O196": 1.88, "Al136–O160": 1.83, "Al136–O189": 1.9, "Al136–F223": 1.89}, "broken_bonds_angstrom": {"Al110–O213": 2.83, "Al119–O160": 2.85, "Al124–O166": 3.1, "Al131–O189": 2.84, "Al134–O199": 3.23, "Al136–O215": 2.81}}]}}, "run_times": ["r²SCAN relaxation in our DFT code (221 atoms): 80 s on 16 vCPUs (AMD EPYC).", "search of the defect's forms with the learned potential PET-MAD, 6 runs (220 to 222 atoms): 237 to 472 s each on 16 vCPUs (Intel Xeon).", "r²SCAN single point with a search for lower states in our DFT code (221 atoms): 106 s on 16 vCPUs (AMD EPYC).", "r²SCAN rough single points on the proposed forms in our DFT code, 15 runs (220 to 222 atoms): 82 to 508 s each on 16 vCPUs (AMD EPYC, AMD EPYC 9755, Intel Xeon, Intel Xeon 6975P-C).", "r²SCAN relaxation in our DFT code, 43 runs (220 to 222 atoms): 11 to 22 s each on one H100.", "relaxations with a learned potential, and not DFT, 8 runs (220 to 222 atoms): 6 to 20 s each on one shared H100.", "r²SCAN single point with a search for lower states in our DFT code, 4 runs (220 to 222 atoms): 12 to 16 s each on one H100.", "HSE06 relaxation in our DFT code (221 atoms): 338 s on 16 vCPUs (AMD EPYC).", "HSE06 single point with a search for lower states in our DFT code (221 atoms): 36 s on one H200.", "HSE06 relaxation in our DFT code, 7 runs (220 to 222 atoms): 16 to 37 s each on one H100.", "HSE06 single point with a search for lower states in our DFT code, 4 runs (220 to 222 atoms): 34 to 38 s each on one H100.", "HISS single point with a search for lower states in our DFT code, 3 runs (220 to 222 atoms): 49 to 50 s each on one H100.", "HISS single point with a search for lower states in our DFT code (221 atoms): 60 s on one H200.", "TASK single point with a search for lower states in our DFT code, 2 runs (220 atoms): 11 to 14 s each on one H100.", "TASK single point with a search for lower states in our DFT code (221 atoms): 124 s on 16 vCPUs (AMD EPYC).", "single point with HSE06+D3(BJ) in our DFT code (4 atoms): 22 s on 16 vCPUs (Intel Xeon)."]}